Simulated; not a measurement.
{"formula": "AlP", "space_group": "F-43m", "property": "a dopant's or impurity's charge states, levels and formation energy", "of": {"defect": "Li on Al's site"}, "series": ["Guests on Al's site in AlP (F-43m)", "Li on Al's site in different crystals"], "results": {"r²SCAN": {"method": {"name": "r²SCAN supercell at one k-point, searched from several starting structures in PBEsol, corrected for its size, and set against HSE06's band edges, with the energies of the states that are stable or nearly so from a larger supercell of 128 atoms", "program": "VASP 6.6.1 for the supercells and the alignment of the band edges, and our DFT code for the host's permittivities, gap in HSE06 and competing phases, with our own scripts for the search, the relaxations and the size correction", "known_error": "As it's run here, against 16 measured levels of s and p elements on a site (12 in Si or Ge), this method was 0.09 eV off on average, or 7% of the gap (34% at worst), where guessing mid-gap is 31% off. That passed our mark. It gave no value for 2 more. The tests of the method as it's run here weren't blind: the calculation, and our rules for which values count, were refined after results on those cases had been seen, though nothing was fitted to them. Localised holes have come out as much as 0.8 eV too deep, which for Zn in Ga₂O₃ was 108% of the measured depth. Formation energies were checked only for 8 interstitial 3d metals in Si, and were 0.43 eV (16%) from measured ones on average, and mostly too low.", "formation_energies": "They are VASP's, all lowered by 0.01 eV, which is our DFT code's difference from it on single points at a charge of −2, each with its own elements. That is because VASP's PAW files here are lighter."}, "values": {"host_band_gap_in_HSE06_eV": 2.28, "stable_charges": [0, -1, -2], "further_charges_may_be_stable": true, "transition_levels": [{"charges": "0/-1", "above_valence_band_eV": null, "below_conduction_band_eV": null}, {"charges": "-1/-2", "rests_on": "the carrier's orbital in the distorted cell without it, which avoids self-interaction", "above_valence_band_eV": 1.2, "below_conduction_band_eV": 1.08, "kind": "hole localised at the defect"}], "formation_energy_with_fermi_level_at_valence_band_top_eV": {"0": null, "-1": 3.4, "-2": 4.61}, "formation_energy_with_fermi_level_in_mid_gap_eV": 2.26, "growth_for_these_energies": {"favours_the_defect": "most", "chemical_potentials_from_elements_at_0_K_eV": {"Li": -1.19, "Al": -1.38}, "in_equilibrium_with": ["solid LiP₂ (structure by analogy)", "solid Li₃AlP₂ from our own calculations"]}, "unpaired_electrons": {"-1": 1, "-2": 0}}, "bader_charges": {"method": "Bader's partition of r²SCAN's density in our DFT code, on VASP's structures and spins, in units of e. They are usually much smaller than formal charges.", "by_the_cell's_charge": {"−2": {"guest": 0.85, "atom_that_it_replaces": 2.21, "nearest_neighbours": [{"element": "P", "count": 4, "mean_charge": -2.19, "in_the_perfect_crystal": -2.21}]}}}, "second_code": {"method": "Our DFT code repeated the stable states in r²SCAN as single points on VASP's structures and spins, with its own PAW files and its own energies of the elements. It then searched each for a lower electronic state, with the spin free and the atoms held. The structures, the band edges, any change in a larger supercell and any hydrogen-like estimate are taken from the first calculation, so those aren't checked. For a localised carrier only the closed shell at its structure was repeated, since its energy is taken from that.", "levels_above_valence_band": {"(−1/−2)": {"VASP_eV": 1.2, "dft_eV": 1.18, "difference_as_percent_of_the_gap": -0.8}}, "formation_energy_from_the_elements_in_mid_gap": {"VASP_eV": 2.46, "dft_eV": 2.45, "difference_as_percent": -0.6}, "search_by_charge": {"−2": "It found no state more than 0.05 eV lower."}}}, "HSE06": {"method": {"name": "HSE06 supercell at one k-point, with the atoms relaxed from where r²SCAN left them after a search in PBEsol, and from its own state with a further hole, and corrected for its size, with r²SCAN's changes of energy in a larger supercell of 128 atoms", "program": "Our DFT code, after the semilocal runs in VASP 6.6.1, with our own scripts for the search, the relaxations and the size correction", "known_error": "As it's run here, against 18 measured levels of s and p elements on a site (13 in Si or Ge), this method was 0.08 eV off on average, or 9% of the gap (36% at worst), and mostly too high, where guessing mid-gap is 32% off. That passed our mark. The tests of the method as it's run here weren't blind: the calculation, and our rules for which values count, were refined after results on those cases had been seen, though nothing was fitted to them. It usually binds a localised hole less deeply than the study in r²SCAN does."}, "values": {"host_band_gap_eV": 2.28, "stable_charges": [1, 0, -1, -2], "further_charges_may_be_stable": true, "transition_levels": [{"charges": "+1/0", "above_valence_band_eV": 0.01, "below_conduction_band_eV": 2.27}, {"charges": "0/-1", "above_valence_band_eV": 0.67, "below_conduction_band_eV": 1.61}, {"charges": "-1/-2", "above_valence_band_eV": 0.9, "below_conduction_band_eV": 1.38}]}}, "DD-RSH-CAM": {"method": {"name": "DD-RSH-CAM supercell at one k-point, with the atoms relaxed from where r²SCAN left them after a search in PBEsol, and from its own state with a further hole, and corrected for its size, with r²SCAN's changes of energy in a larger supercell of 128 atoms", "program": "Our DFT code, after the semilocal runs in VASP 6.6.1, with our own scripts for the search, the relaxations and the size correction", "known_error": "As it's run here, against 16 measured levels of s and p elements on a site (13 in Si or Ge), this method was 0.10 eV off on average, or 10% of the gap (42% at worst), and mostly too high, where guessing mid-gap is 31% off. That passed our mark. It gave no value for 2 more. The tests of the method as it's run here weren't blind: the calculation, and our rules for which values count, were refined after results on those cases had been seen, though nothing was fitted to them. Localised holes have come out over 1 eV too deep, which for Li in MgO is over 150% of the measured depth."}, "values": {"host_band_gap_eV": 2.49, "stable_charges": [1, 0, -1, -2], "further_charges_may_be_stable": true, "transition_levels": [{"charges": "+1/0", "above_valence_band_eV": 0.14, "below_conduction_band_eV": 2.35}, {"charges": "0/-1", "above_valence_band_eV": 0.81, "below_conduction_band_eV": 1.68}, {"charges": "-1/-2", "above_valence_band_eV": 1.04, "below_conduction_band_eV": 1.45}]}}}, "formation_energy_from_the_elements_in_mid_gap": {"about": "The guest comes from its element at 0 K, and any atom that it replaces returns to its own, so no compound limits their chemical potentials. The Fermi level is in the middle of HSE06's gap, and each method has its own lowest charge there. The elements have r²SCAN's structures and magnetic orders in each method, but for weak moments and moves worth under 0.05 eV, and any change that r²SCAN found in a larger supercell is added in each, unless the notes on HSE06 say otherwise. Unless it's noted otherwise, the r²SCAN and rev-vdW-DF2 values are VASP's, shifted by our DFT code's difference from it on single points in r²SCAN. The HSE06 value comes from the same code and supercells as its levels, with no dispersion forces. The rev-vdW-DF2 value comes from single points in VASP on r²SCAN's structures and spins, at each charge within 0.5 eV of the lowest in r²SCAN. HSE06's and rev-vdW-DF2's formation energies haven't been checked against measurements. The charge in mid-gap is −1 in r²SCAN, −2 in HSE06.", "r²SCAN": {"program": "VASP, shifted towards our DFT code", "charge": -1, "energy_eV": 2.45}, "HSE06": {"program": "our DFT code", "charge": -2, "energy_eV": 2.52, "by_charge_with_fermi_level_at_valence_band_top_eV": {"+1": 3.21, "0": 3.23, "−1": 3.9, "−2": 4.8}}, "rev-vdW-DF2": {"no_value": "In r²SCAN the state in mid-gap has a localised carrier that this functional isn't expected to hold, so it wasn't run."}, "agreement": {"on_the_sign": "they agree", "spread_eV": 0.07, "spread_as_percent_of_the_mean_size": 3}}, "explaining_quantities": {"about": "These are for the first supercell, and the charges that came out stable, except those whose energy is only an estimate. Each functional relaxes from the last one's structure, and stops once it's predicted to gain under 8 meV more (16 in r²SCAN, after its first step), so distances may be a few hundredths of an Å off its own minimum, or still the last one's. One k-point can split bonds that should be equal, by as much as 6% for a soft centre in a narrow gap, and so a splitting of that size doesn't show a real distortion. A guest's move off its site may be false too. Orbitals are Kohn–Sham ones at the supercell's one k-point, which misses the band edges, and count from that functional's own valence-band top with no correction for the cell's charge, so they aren't transition levels. The nearest atoms needn't all be bonded.", "host_band_edges_on_r²SCAN's_structure_with_the_mean_potentials_aligned": {"r²SCAN": {"valence_band_top_eV": 0.0, "conduction_band_bottom_eV": 1.93}, "HSE06": {"valence_band_top_eV": -0.3, "conduction_band_bottom_eV": 1.98}}, "host_static_permittivity_in_r²SCAN_principal_values": [9.5, 9.5, 9.5], "r²SCAN": {"moments_and_shares": "within VASP's atomic spheres", "nearest_atoms_of_the_replaced_atom_Å": {"P": [2.37, 2.37, 2.37, 2.37]}, "by_charge": {"-1": {"nearest_atoms_Å": {"P": [2.37, 2.37, 2.39, 2.6]}, "guest_off_its_site_Å": 0.05, "largest_move_of_a_host_atom_Å": 0.19, "percent_of_the_trapped_carrier_on_the_guest": 4}, "-2": {"nearest_atoms_Å": {"P": [2.37, 2.37, 2.38, 2.39]}, "guest_off_its_site_Å": 0.05, "largest_move_of_a_host_atom_Å": 0.07, "the_cell's_moment_μB": 0, "highest_filled_orbital": {"eV": 0.42, "percent_on_the_guest": 5}, "lowest_empty_orbital": {"eV": 2.61, "percent_on_the_guest": 0}}}}, "HSE06": {"moments_and_shares": "Hirshfeld's and Voronoi's, in our DFT code", "nearest_atoms_of_the_replaced_atom_Å": {"P": [2.37, 2.37, 2.37, 2.37]}, "by_charge": {"+1": {"nearest_atoms_Å": {"P": [2.54, 2.54, 2.54, 2.62]}, "guest_off_its_site_Å": 0.09, "largest_move_of_a_host_atom_Å": 0.25, "the_cell's_moment_μB": 3, "moment_on_the_guest_μB": 0.15, "highest_filled_orbital": {"eV": -0.12, "percent_on_the_guest": 1}, "lowest_empty_orbital": {"eV": 0.6, "percent_on_the_guest": 11}}, "0": {"nearest_atoms_Å": {"P": [2.4, 2.45, 2.54, 2.54]}, "guest_off_its_site_Å": 0.06, "largest_move_of_a_host_atom_Å": 0.21, "the_cell's_moment_μB": 2, "moment_on_the_guest_μB": 0.09, "highest_filled_orbital": {"eV": -0.06, "percent_on_the_guest": 1}, "lowest_empty_orbital": {"eV": 0.7, "percent_on_the_guest": 9}}, "-1": {"nearest_atoms_Å": {"P": [2.36, 2.37, 2.38, 2.6]}, "guest_off_its_site_Å": 0.04, "largest_move_of_a_host_atom_Å": 0.2, "the_cell's_moment_μB": 1, "moment_on_the_guest_μB": 0.04, "highest_filled_orbital": {"eV": 0.19, "percent_on_the_guest": 9}, "lowest_empty_orbital": {"eV": 1.0, "percent_on_the_guest": 8}}, "-2": {"no_atom_moved_in_this_functional": true, "nearest_atoms_Å": {"P": [2.37, 2.37, 2.38, 2.39]}, "guest_off_its_site_Å": 0.05, "largest_move_of_a_host_atom_Å": 0.07, "the_cell's_moment_μB": 0, "highest_filled_orbital": {"eV": 0.34, "percent_on_the_guest": 7}, "lowest_empty_orbital": {"eV": 2.98, "percent_on_the_guest": 0}}}}, "DD-RSH-CAM": {"moments_and_shares": "Hirshfeld's and Voronoi's, in our DFT code", "nearest_atoms_of_the_replaced_atom_Å": {"P": [2.37, 2.37, 2.37, 2.37]}, "by_charge": {"+1": {"nearest_atoms_Å": {"P": [2.54, 2.54, 2.54, 2.62]}, "guest_off_its_site_Å": 0.08, "largest_move_of_a_host_atom_Å": 0.25, "the_cell's_moment_μB": 3, "moment_on_the_guest_μB": 0.15, "highest_filled_orbital": {"eV": -0.13, "percent_on_the_guest": 1}, "lowest_empty_orbital": {"eV": 0.84, "percent_on_the_guest": 11}}, "0": {"nearest_atoms_Å": {"P": [2.4, 2.45, 2.54, 2.54]}, "guest_off_its_site_Å": 0.07, "largest_move_of_a_host_atom_Å": 0.21, "the_cell's_moment_μB": 2, "moment_on_the_guest_μB": 0.09, "highest_filled_orbital": {"eV": -0.07, "percent_on_the_guest": 1}, "lowest_empty_orbital": {"eV": 0.96, "percent_on_the_guest": 10}}, "-1": {"nearest_atoms_Å": {"P": [2.36, 2.36, 2.38, 2.6]}, "guest_off_its_site_Å": 0.04, "largest_move_of_a_host_atom_Å": 0.2, "the_cell's_moment_μB": 1, "moment_on_the_guest_μB": 0.04, "highest_filled_orbital": {"eV": 0.2, "percent_on_the_guest": 9}, "lowest_empty_orbital": {"eV": 1.26, "percent_on_the_guest": 8}}, "-2": {"nearest_atoms_Å": {"P": [2.36, 2.36, 2.37, 2.38]}, "guest_off_its_site_Å": 0.05, "largest_move_of_a_host_atom_Å": 0.08, "the_cell's_moment_μB": 0, "highest_filled_orbital": {"eV": 0.32, "percent_on_the_guest": 7}, "lowest_empty_orbital": {"eV": 3.19, "percent_on_the_guest": 1}}}}}, "structure": {"host": {"relaxed_in": "r²SCAN", "relaxed_by": "our DFT code", "cell": {"a": 5.478}, "sites": [["Al", "4a", 0, 0, 0], ["P", "4c", 0.25, 0.25, 0.25]], "starting_structure": "a measured one from the Crystallography Open Database"}, "defect_in_r²SCAN": {"supercell_vectors_Å": [[-8.218, 0.0, 8.218], [0.0, 8.218, 8.218], [-8.218, 8.218, 0.0]], "the_16_nearest_atoms_from_the_guest_by_charge_Å": {"-1": [["P", 1.41, 1.37, 1.31], ["P", -1.32, 1.37, -1.42], ["P", -1.37, -1.42, 1.35], ["P", 1.5, -1.48, -1.52], ["Al", 0.07, 2.71, 2.66], ["Al", -2.69, -0.02, 2.67], ["Al", -2.67, 2.71, -0.09], ["Al", 2.74, 0.05, 2.68], ["Al", -0.01, -2.73, 2.7], ["Al", -2.69, 0.05, -2.75], ["Al", -2.72, -2.73, -0.01], ["Al", 2.73, 2.74, 0.0], ["Al", -0.02, 2.73, -2.75], ["Al", 2.79, -2.75, -0.01], ["Al", 2.76, 0.05, -2.78], ["Al", 0.0, -2.76, -2.8]], "-2": [["P", 1.38, -1.33, -1.4], ["P", -1.4, -1.33, 1.38], ["P", 1.35, 1.42, 1.35], ["P", -1.37, 1.41, -1.36], ["Al", -0.06, -2.67, 2.71], ["Al", 2.71, -2.67, -0.06], ["Al", 0.04, -2.67, -2.72], ["Al", 2.7, 0.1, 2.7], ["Al", -2.73, -2.67, 0.04], ["Al", -2.71, 0.09, -2.71], ["Al", 2.71, 0.0, -2.73], ["Al", -2.73, 0.0, 2.71], ["Al", 0.03, 2.76, 2.7], ["Al", 2.7, 2.76, 0.03], ["Al", -0.05, 2.75, -2.71], ["Al", -2.72, 2.75, -0.05]]}}}, "notes": {"on all the methods": ["Charges from +2 to −2 were calculated, in a supercell of 54 atoms whose images lie 11.6 Å apart. There, at one mean-value k-point, away from Γ, VASP relaxed 45 defect structures with PBEsol, and then, with r²SCAN, the best at each charge that the defect held. A relaxation stops, often at its first step in the second functional, once it is predicted to gain under 4 meV more in the first or 8 meV in the second (16 after its first step), and that gain is counted. One that runs out of steps may have up to 50 meV left. The size correction (after Kumagai and Oba) uses a static permittivity of 9.5. Of the structures in PBEsol, 24 began from random distortions, at charges of +1, 0, −1 and −2, and eleven of these came to no usable end. Where PBEsol left other forms near the best there, the lowest few were relaxed in r²SCAN too. Last, six in PBEsol began from the best structure of a nearby charge. That stage found no clearly lower state that is counted.", "Only the nearest neighbours are listed, so longer bonds may be left out.", "Every value leaves out spin–orbit coupling, which in r²SCAN narrows the host's gap by 0.02 eV (1%).", "The host was relaxed with its symmetry kept. On a coarser k-mesh that both codes took, VASP's gap with the supercell's PAW files differs from our DFT code's in HSE06 by +0.004 eV (+0.2%), and in DD-RSH-CAM by +0.014 eV (+0.6%).", "DD-RSH-CAM's share of exact exchange comes from the electronic permittivity in r²SCAN, and wasn't made self-consistent. Fitted to the screening in the random-phase approximation on r²SCAN's bands, its inverse range is 1.23 Å⁻¹.", "The search can still miss a lower structure. In 91 settled defects of a random sample, twelve further random starting structures at each charge that they held lowered the least energy at some Fermi level by over 0.1 eV in 11, in r²SCAN's first supercell. The median of those falls was 0.4 eV (17% of the gap), and the largest 1.9 eV. Counting unstable charges too, 27 of 424 states fell by over 0.1 eV. This record's values include no such further random structures.", "To scale any error here, 0.1 eV is 4.4% of this crystal's gap in HSE06. The tests and other runs of ours that the methods' notes cite mostly used earlier builds of the programs."], "on r²SCAN": ["Aligned by the mean electrostatic potential, HSE06's valence-band top lies 0.30 eV below r²SCAN's, and its conduction-band bottom 0.05 eV above r²SCAN's, whose gap is 1.93 eV with the supercell's settings. Unless it is said below, a deep level stays put while those edges move, so its depth changes by that edge's shift.", "With r²SCAN, VASP also relaxed the states that are stable or nearly so in a larger supercell, of 128 atoms whose images lie 15.5 Å apart, and corrected them likewise. That changed their energies by +0.07 eV at −1, +0.14 eV at −1 with the hole trapped and −0.04 eV at −2. The results include those changes, while the structures are the first cell's. Any other charge takes the change of the nearest one that was repeated without a trapped carrier. A still larger cell might move (−1/−2) and the formation energy by up to as much again, either way.", "The level (0/−1) isn't given: a further hole may well be held like the one before it, but this method can't show how deeply. At the level (−1/−2) the hole is localised on a single P (one with 3 Al and 1 Li neighbours). Its energy is taken from the orbital that it empties, in the distorted cell with that orbital filled, since r²SCAN would spread it out, and moves with the valence-band top from r²SCAN to HSE06. It isn't known whether the defect can turn positive.", "At a charge of −2, it has 4 P at 2.38 Å, where Al had 4 P at 2.37 Å. At a charge of −1 the defect has the localised hole. 48% of its orbital is on one P, with 23% in all on two more P nearby. The first P's 3 bonds to Al, of 2.31 Å, lengthen by 0.04 Å, and its bond to Li, of 2.37 Å, lengthens by 0.23 Å. The P moves 0.19 Å relative to those neighbours.", "The following capture's numbers are only for information, and aren't settled, since the carrier is loosely trapped, and in an earlier test in GaN such a one's emission came out 0.8 eV too low, or 23% of its gap. At a charge of −1 the defect can capture an electron from the conduction-band bottom, which frees 1.08 eV. The atoms then move, by 1.4 amu^½ Å in mass-weighted distance, and give 0.37 eV to phonons, so the emission peaks at 0.71 eV. That relaxation includes its change of +0.01 eV from the first supercell to the larger one in r²SCAN, since that cell changed the two charges' energies unequally. Of the first supercell's 0.36 eV, 0.10 eV is the correction for the cell's size, mostly for the ions' polarisation beyond it. The motion and its forces are only those within the cell. By the forces that set off that motion, the phonons' mean energy is 43 meV, and so the Huang–Rhys factor is 8.5. That makes the band 0.30 eV wide at half its height in the cold, and 0.36 eV at 300 K. The two states' parabolas cross 0.35 eV up, which is the classical barrier to capture without light. Any error in HSE06's gap passes into these energies.", "These further numbers aren't settled. A state at a charge of 0 isn't counted, since this method can't put a further, loosely held hole on the same footing as the trapped first one. If it is counted, then by r²SCAN's own states, at +2, +1, 0, −1 and −2, without the trapped one, (0/−1) lies 0.75 eV above the valence-band top. A carrier in a wide orbital is counted from its band edge there, and moves with it from r²SCAN to HSE06. The energy of so spread a hole depends on the cell. At its one k-point, the perfect crystal's highest filled level lies 0.07 eV below the valence-band top.", "These numbers aren't settled, and are only for information. With the Fermi level at the valence-band top, the formation energy came out at 3.26 eV or less at a charge of 0. A bound isn't a run's energy, but that of the next charge with a weakly bound carrier added.", "In GaN, two holes that spread as far over their neighbours as this one still came out about 0.2 eV too deep, or 6% of its gap, in the larger supercell.", "The chemical potentials rest on energies at 0 K in r²SCAN, by our DFT code, of the elements, the host and any competing phases, each relaxed within its symmetry and searched for lower magnetic states in small cells. Those phases were picked from lists of known and predicted crystals by earlier calculations and learned potentials' estimates, so one may have been missed. Unmeasured cells that seem to be only the host with a little of the guest weren't counted.", "The potentials depend on a compound of which our lists have no measured structure. If it isn't really so stable, the defect would usually cost less."], "on HSE06": ["Our DFT code then relaxed the perfect cell and eight of the defect's structures in HSE06, on the same lattice. The perfect cell's atoms hardly moved. The valence-band top is the perfect cell's highest level, moved by HSE06's step from its k-point to the true top, and the gap of 2.3 eV is HSE06's by our DFT code.", "At each structure's end our DFT code searched for a lower electronic state, with the net spin free. The atoms were held in that search, so it can miss a state that is lower only once they have moved. At a charge of +2 the state that counts is that search's, with opposed moments and no net spin, and lies 0.12 eV below the state with no net spin from which the search began, which is part of its gain on relaxing.", "At a charge of +1 the defect was also relaxed from this hybrid's state at a charge of 0, with a further hole put on another P nearby, which gave the state that counts, whose gain on relaxing is from there. It takes the larger supercell's change at 0, whatever is said of its own charge.", "With r²SCAN, VASP also relaxed the states that are stable or nearly so in a larger supercell, of 128 atoms whose images lie 15.5 Å apart, and corrected them likewise. That changed their energies by +0.14 eV at −1 and −0.04 eV at −2. HSE06 wasn't run in that cell, and its energies at those charges are given the same changes. A still larger cell might move a level by up to as much again, either way. Any other charge takes the change of the nearest one that was repeated without a trapped carrier. Where its own hole is spread and not trapped, that state takes the change of the one without it.", "Counting from the valence-band top, the study from r²SCAN's energies, in the same gap, has (0/−1) not settled; (−1/−2) at 1.20 eV. That study's energy at a charge of −1 isn't plain r²SCAN's, whose self-interaction tends to spread a carrier. The trapped hole's energy is taken from its orbital, as calculated in the same structure without that carrier.", "At a charge of −2, it has 4 P at 2.38 Å, where Al had 4 P at 2.37 Å. At a charge of −1, with one unpaired electron and 47% of the atoms' spin on one P, it has 4 P at 2.36 to 2.60 Å, where Al had 4 P at 2.37 Å. At a charge of 0, with two unpaired electrons and 58% of the atoms' spin on three P, it has 4 P at 2.40 to 2.54 Å, where Al had 4 P at 2.37 Å. At a charge of +1, with three unpaired electrons and 62% of the atoms' spin on four P, it has 4 P at 2.54 to 2.62 Å, where Al had 4 P at 2.37 Å.", "At a charge of +2 it can rearrange, but the best such structure that was found misses being stable by 0.47 eV where it comes nearest: it has 4 P at 2.47 to 2.67 Å, where Al had 4 P at 2.37 Å, and lies 1.0 Å off the site, and one P atom has moved 1.1 Å towards the defect's site, and two P have formed a bond of 2.33 Å.", "The defect's own relaxation in HSE06 gained 0.14 eV at +2, 0.57 eV at +1, 0.01 eV at 0, 0.00 eV at −1 and 0.00 eV at −2. With self-interaction taken out, the study in r²SCAN traps a hole 1.20 eV from the valence-band top, at a charge of −1. Methods can differ by half an eV or more on such a carrier, even on one structure.", "That relaxation includes its change of +0.01 eV from the first supercell to the larger one in r²SCAN, since that cell changed the two charges' energies unequally. Of the first supercell's 0.35 eV, 0.05 eV is the correction for the cell's size, mostly for the ions' polarisation beyond it. The motion and its forces are only those within the cell. By the forces that set off that motion, the phonons' mean energy is 42 meV, and so the Huang–Rhys factor is 8.4. That makes the band 0.29 eV wide at half its height in the cold, and 0.35 eV at 300 K. The two states' parabolas cross 0.74 eV up, which is the classical barrier to capture without light. Any error in HSE06's gap passes into these energies. Stiff modes rule the phonons' mean energy, so the Huang–Rhys factor is a lower bound. This hybrid's light, as it's calculated here, wasn't checked against measurement.", "The charge −1 is stable by only 0.11 eV, which is within this method's error, so it may not be stable at all. The level (+1/0) lies so near the valence-band top that the charge +1 may not be stable.", "The search can miss holes that are trapped on separate anions, and the hybrid was given a further start for them only where its notes say so, on one choice of atoms. So a state with several holes may lie lower than any here, by some tenths of an eV or more, which would move or add levels on the valence band's side.", "A further hole began with its spin parallel to the others. "], "on DD-RSH-CAM": ["Our DFT code then relaxed the perfect cell and eight of the defect's structures in DD-RSH-CAM, on the same lattice. The perfect cell's atoms hardly moved. The valence-band top is the perfect cell's highest level, moved by DD-RSH-CAM's step from its k-point to the true top, and the gap of 2.5 eV is DD-RSH-CAM's by our DFT code. DD-RSH-CAM's share of exact exchange falls from 100% at short range to 14% at long range, which is the inverse of the crystal's electronic permittivity, and is half way between at 0.4 Å.", "At each structure's end our DFT code searched for a lower electronic state, with the net spin free. The atoms were held in that search, so it can miss a state that is lower only once they have moved. At a charge of +2 the state that counts is that search's, with opposed moments and no net spin, and lies 0.12 eV below the state with no net spin from which the search began, which is part of its gain on relaxing.", "At a charge of +1 the defect was also relaxed from this hybrid's state at a charge of 0, with a further hole put on another P nearby, which gave the state that counts, whose gain on relaxing is from there. It takes the larger supercell's change at 0, whatever is said of its own charge.", "With r²SCAN, VASP also relaxed the states that are stable or nearly so in a larger supercell, of 128 atoms whose images lie 15.5 Å apart, and corrected them likewise. That changed their energies by +0.14 eV at −1 and −0.04 eV at −2. DD-RSH-CAM wasn't run in that cell, and its energies at those charges are given the same changes. A still larger cell might move a level by up to as much again, either way. Any other charge takes the change of the nearest one that was repeated without a trapped carrier. Where its own hole is spread and not trapped, that state takes the change of the one without it.", "Counting from the valence-band top, the study from r²SCAN's energies, in HSE06's gap of 2.3 eV, has (0/−1) not settled; (−1/−2) at 1.20 eV. That puts (−1/−2) 1.08 eV below HSE06's conduction-band bottom. That study's energy at a charge of −1 isn't plain r²SCAN's, whose self-interaction tends to spread a carrier. The trapped hole's energy is taken from its orbital, as calculated in the same structure without that carrier.", "At a charge of −2, it has 4 P at 2.37 Å, where Al had 4 P at 2.37 Å. At a charge of −1, with one unpaired electron and 47% of the atoms' spin on one P, it has 4 P at 2.36 to 2.60 Å, where Al had 4 P at 2.37 Å. At a charge of 0, with two unpaired electrons and 58% of the atoms' spin on three P, it has 4 P at 2.40 to 2.54 Å, where Al had 4 P at 2.37 Å. At a charge of +1, with three unpaired electrons and 63% of the atoms' spin on four P, it has 4 P at 2.54 to 2.62 Å, where Al had 4 P at 2.37 Å.", "At a charge of +2 it can rearrange, but the best such structure that was found misses being stable by 0.36 eV where it comes nearest: it has 4 P at 2.47 to 2.67 Å, where Al had 4 P at 2.37 Å, and lies 1.0 Å off the site, and one P atom has moved 1.1 Å towards the defect's site, and two P have formed a bond of 2.33 Å.", "The defect's own relaxation in DD-RSH-CAM gained 0.14 eV at +2, 0.58 eV at +1, 0.01 eV at 0, 0.01 eV at −1 and 0.00 eV at −2. With self-interaction taken out, the study in r²SCAN traps a hole 1.20 eV from the valence-band top, at a charge of −1. Methods can differ by half an eV or more on such a carrier, even on one structure.", "That relaxation includes its change of +0.01 eV from the first supercell to the larger one in r²SCAN, since that cell changed the two charges' energies unequally. Of the first supercell's 0.34 eV, 0.05 eV is the correction for the cell's size, mostly for the ions' polarisation beyond it. The motion and its forces are only those within the cell. By the forces that set off that motion, the phonons' mean energy is 42 meV, and so the Huang–Rhys factor is 8.4. That makes the band 0.29 eV wide at half its height in the cold, and 0.35 eV at 300 K. The two states' parabolas cross 0.84 eV up, which is the classical barrier to capture without light. Any error in DD-RSH-CAM's gap passes into these energies. Stiff modes rule the phonons' mean energy, so the Huang–Rhys factor is a lower bound. This hybrid's light, as it's calculated here, wasn't checked against measurement.", "The charge −1 is stable by only 0.11 eV, which is within this method's error, so it may not be stable at all.", "The search can miss holes that are trapped on separate anions, and the hybrid was given a further start for them only where its notes say so, on one choice of atoms. So a state with several holes may lie lower than any here, by some tenths of an eV or more, which would move or add levels on the valence band's side.", "A further hole began with its spin parallel to the others. "]}, "run_times": ["HSE06 single point, with a search for lower states, in our DFT code, 2 runs (54 atoms): 32 to 75 s each on 8 vCPUs (AMD EPYC).", "HSE06 relaxation, with a search for lower states, in our DFT code, 9 runs (54 atoms): 36 to 999 s each on 8 vCPUs (AMD EPYC, Intel Xeon).", "HSE06 band edges of the host in our DFT code (2 atoms): 4 s on 16 vCPUs (AMD EPYC).", "DD-RSH-CAM single point, with a search for lower states, in our DFT code, 2 runs (54 atoms): 69 to 95 s each on 8 vCPUs (AMD EPYC, Intel Xeon).", "DD-RSH-CAM relaxation, with a search for lower states, in our DFT code, 9 runs (54 atoms): 46 to 3,114 s each on 8 vCPUs (AMD EPYC, Intel Xeon).", "DD-RSH-CAM band edges of the host in our DFT code (2 atoms): 5 s on 16 vCPUs (AMD EPYC).", "HSE06 single point of a reference in our DFT code, 2 runs (1 atoms): 7 to 11 s each on 8 vCPUs (AMD EPYC).", "r²SCAN single point, with a search for lower states, in our DFT code, 3 runs (54 atoms): 22 to 45 s each on 8 vCPUs (AMD EPYC, Intel Xeon).", "r²SCAN single point of a reference in our DFT code, 2 runs (1 atoms): 3 s each on 8 vCPUs (AMD EPYC)."]}